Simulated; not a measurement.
{"formula": "Ca2PtN2", "space_group": "I4/mmm", "property": "dielectric response", "method": {"name": "PBEsol+U (U = 2.5 eV on Pt) perturbation theory, at 0 K", "program": "dft", "known_error": "In our tests of PBEsol on magnetic insulators, nearly all with a U, the electronic permittivity was typically 17% above the measured one (17 crystals, whose mean errors ran from 5 to 40%), and the static one typically 15% off, mostly too high, and at worst by about 43% (19, many measured at room temperature), but no tested crystal had a moment on a 4d or 5d metal."}, "notes": ["The values leave out spin–orbit coupling.", "The remaining notes are on the crystal's structure and ground state.", "The magnetic orders were compared without spin–orbit coupling, which is strong on Pt, and can change which is lowest.", "r²SCAN can choose the wrong magnetic order, or give one to a crystal that really has none."], "caution": "The crystal's structure or ground state is in some doubt; see the notes after the results.", "values": {"static_permittivity": null, "electronic_permittivity": null, "ionic_permittivity": null, "refractive_index": null, "principal_refractive_indices": null, "birefringence": null, "reflectance_below_the_gap": null, "electronic_polarisability_Å3_per_formula_unit": null, "static_permittivity_tensor": null, "electronic_permittivity_tensor": null, "born_charges_e": null, "infrared_active_frequencies_cm-1": null, "permittivity_that_each_adds": null, "other_optical_frequencies_cm-1": null, "highest_polar_longitudinal_frequency_cm-1": null}, "structure": {"cell": {"a": 3.59, "c": 12.476}, "sites": [["Ca", "4e", 0, 0, 0.3474], ["Pt", "2a", 0, 0, 0], ["N", "4e", 0, 0, 0.1533]], "relaxed_in": "r²SCAN", "starting_structure": "a calculated one, made by putting other elements into a structure from the Materials Project or the Crystallography Open Database and relaxing it with the learned potential PET-OMat"}, "ground_state": {"method": "r²SCAN", "program": "dft", "energy_above_hull_meV_per_atom": 0, "magnetic_order": "antiferromagnetic"}, "notes_on_the_results": {"notes": ["No permittivity is given. In r²SCAN the gap is under 0.3 eV, so the crystal was relaxed again in PBEsol+U, with a U of 2.5 eV on Pt. These results are for that crystal, and the structure that is given is the one from which it began. The new cell is 2.8% smaller. In PBEsol+U the crystal has no gap, so it screens a steady field completely.", "The remaining notes are on the crystal's structure and ground state.", "Calculated moments can open a gap as narrow as this crystal's in one that is really a metal, as r²SCAN's do in TaSe₂, though a real gap may also be wider."]}, "run_times": {"this_property": ["PBEsol+U single point, 7 runs (10 atoms, spin-polarised): from 5 s (36 k-points, light settings) to 22 s (560 k-points) on 4 vCPUs (AMD EPYC), summing to 60 s.", "PBEsol+U search for the lowest filling of the orbitals, 2 runs (10 atoms, 3×3×3 k-mesh, spin-polarised, light settings): 3 to 4 s each on 4 vCPUs (AMD EPYC).", "PBEsol+U relaxation (10 atoms, 256 k-points, spin-polarised, 6 steps): 14 s on 16 vCPUs (AMD EPYC).", "PBEsol+U single point with band energies, 3 runs (10 atoms, 560 k-points, spin-polarised): from 12 s (bands at 29 k-points) to 23 s (bands at 755 k-points) on 16 vCPUs, summing to 52 s.", "Together these used 22 vCPU-minutes."]}}